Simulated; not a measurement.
{"formula": "C12H18N2O2", "space_group": "P2_1/c", "property": "refractive index and optical absorption", "method": {"name": "r²SCAN+rVV10 by independent particles, moved to HSE06's gap, without excitons, local fields, phonons or spin–orbit coupling", "program": "dft", "known_error": "In our tests on three crystals of molecules or rare-gas atoms the refractive index was 6 to 9% too high, partly because their relaxed cells are denser than the measured ones."}, "notes": ["Local fields, which are strong in a molecule or a molecular ion, would lower the index most along its bonds, and can halve the birefringence, though they hardly changed a carbonate's.", "The onsets rest on HSE06's gap, which is too narrow in such crystals, and leave out excitons, which lower a real edge and so take back much of that error, or reverse it. In our two tests, that gap lay 0.3 and 0.4 eV above the measured edge of absorption.", "The remaining notes are on the crystal's structure and ground state.", "In a crystal of molecules, the gap in r²SCAN+rVV10 was typically 35 to 45% narrower than by G₀W₀ in our tests."], "structure": {"cell": {"a": 5.985, "b": 7.767, "c": 10.988, "beta": 98.46}, "sites": [["C", "4e", 0.0317, 0.1665, 0.4433], ["C", "4e", 0.0972, 0.6505, 0.9489], ["C", "4e", 0.2294, 0.0248, 0.2903], ["C", "4e", 0.2322, 0.2103, 0.9773], ["C", "4e", 0.364, 0.1861, 0.8702], ["C", "4e", 0.4346, 0.1406, 0.3229], ["H", "4e", 0.0851, 0.7257, 0.1315], ["H", "4e", 0.1108, 0.0805, 0.2152], ["H", "4e", 0.1678, 0.0869, 0.0043], ["H", "4e", 0.2584, 0.1168, 0.7958], ["H", "4e", 0.2774, 0.6035, 0.7643], ["H", "4e", 0.3441, 0.2361, 0.5563], ["H", "4e", 0.4474, 0.5765, 0.1055], ["H", "4e", 0.5111, 0.1053, 0.9005], ["H", "4e", 0.4793, 0.6552, 0.2576], ["O", "4e", 0.1807, 0.7181, 0.4111], ["N", "4e", 0.1096, 0.005, 0.3964]], "relaxed_in": "r²SCAN+rVV10", "starting_structure": "a measured one from the Crystallography Open Database"}, "values": {"refractive_index_at_long_wavelengths": 1.68, "electronic_permittivity": 2.82, "refractive_index_at_589_nm": 1.7, "refractive_index_at_589_nm_by_polarisation": {"at 39° from a": 1.61, "at 31° from c": 1.69, "along b": 1.79}, "birefringence_at_long_wavelengths": 0.16, "birefringence_at_589_nm": 0.174, "abbe_number": 53, "onset_of_direct_absorption_at_1_per_μm_eV": 6.18, "onset_above_band_gap_eV": 0.07, "onset_of_direct_absorption_at_10_per_μm_eV": 6.2, "direct_absorption_at_589_nm_per_μm": 0, "efficiency_of_an_ideal_solar_cell_0.5_μm_thick_by_direct_absorption_percent": 0.0}, "ground_state": {"method": "r²SCAN+rVV10", "program": "dft", "energy_above_hull_meV_per_atom": 110, "magnetic_order": "none"}, "notes_on_the_results": {"notes": ["Every transition is moved up by 1.08 eV, which makes the least direct gap 6.18 eV, as in HSE06. The band gap in HSE06 is 6.12 eV, and without phonons nothing is absorbed between the two.", "The transition across r²SCAN+rVV10's least direct gap, at Γ, is weak: its Kane energy 2|p|²/m is 0.03 eV, as a mean over polarisations. The first transition at that point whose mean Kane energy is 1 eV or more lies 0.10 eV higher. But absorption is strong just above that gap, so the transition across the least direct gap doesn't describe the edge.", "Some polarisation reaches 1 per μm at 6.18 eV, and at 6.29 eV all of them do, a spread of 0.11 eV. The first polarisation lies along b and the last at 22° from c, 90° apart.", "Up to 13 eV, the mean ε₂, smoothed by 0.1 eV, has peaks of 2.2 at 6.3 eV, 2.6 at 6.8 eV, 1.8 at 9.0 eV and 2.3 at 10.1 eV."]}, "run_times": {"this_property": ["HSE06 single point with band energies (68 atoms, 18 k-points, bands at 7 k-points): 31 s on 16 vCPUs (AMD EPYC).", "r²SCAN+rVV10 single point with independent-particle optics (68 atoms, 36 k-points, 228 bands, k·p interpolation between the k-points): 39 s on 16 vCPUs (AMD EPYC).", "r²SCAN+rVV10 single point with independent-particle optics (68 atoms, 36 k-points, 1 k-point for the optics, 100 empty bands): 18 s on 16 vCPUs (AMD EPYC).", "Together these used 23 vCPU-minutes."]}}